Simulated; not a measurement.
{"series": "The resistance of the Σ3 (22-1)/(001)[1-10] asymmetric tilt boundary in cubic conductors", "what_changes": "the conductor, and with it any crystal structure and the boundary's lowest form, such as which element lies on its plane", "about": "These values are gathered from the members' own records, and the series may have further members that aren't given here. A pair of members is compared in the methods that have both. The methods disagree on it if two put it in opposite orders, each by more than any stated margin, and it's otherwise too close to tell if one is within that margin. Signs are counted likewise. A percentage is null where the mean size is within the margin. Agreement between methods doesn't show that they're right.", "quantities": [{"quantity": "the specific resistance at 300 K, in fΩ m²", "methods_and_checks": [{"for": ["Cu (fcc)", "Ag (fcc)", "Al (fcc)", "Mo (bcc)", "Nb (bcc)", "Rh (fcc)"], "about": "Landauer transmission from plane-wave DFT, in r²SCAN, PBEsol and LAK (the meta-GGA of Lebeda, Aschebrock and Kümmel), across one flat, ordered boundary that r²SCAN relaxed from potentials' proposals. The resistance leaves out the perfect crystals' ballistic one. This method missed its lab check. As a share of what measured polycrystals show for each boundary crossed, which is itself uncertain by up to twofold, the median resistance of clean coincidence boundaries was about 90% in Al, 20% in Cu and 20% in Ni. Against less certain measurements it was about 50% in Au and 80% in Mo. Aluminium's coherent twin resisted 9 times as much as in its one measurement, in each of two programs. Earlier studies by this method missed too, as real boundaries in bulk metals resisted more than the calculated ones."}, {"for": ["Al3Sc (L12)", "CoSi2 (fluorite)", "HfN (rock salt)", "NiAl (CsCl type)", "NiSi2 (fluorite)", "RhAl (CsCl type)", "RuAl (CsCl type)", "TiC (rock salt)", "TiN (rock salt)", "ZrN (rock salt)"], "about": "Landauer transmission from plane-wave DFT, in r²SCAN, PBEsol and LAK (the meta-GGA of Lebeda, Aschebrock and Kümmel), across one flat, ordered boundary that r²SCAN relaxed from potentials' proposals. The resistance leaves out the perfect crystals' ballistic one. We found no usable measurement of the resistance of a boundary or fault in such a compound. On elemental metals' clean boundaries this method missed its lab check, as in earlier studies, since real polycrystals resisted up to several times as much."}, {"for": ["Au (fcc)", "Ir (fcc)", "Ta (bcc)", "W (bcc)"], "about": "Landauer transmission from plane-wave DFT, in r²SCAN, PBEsol, LAK (the meta-GGA of Lebeda, Aschebrock and Kümmel) and PBEsol+SOC (with spin–orbit coupling), across one flat, ordered boundary that r²SCAN relaxed from potentials' proposals. The resistance leaves out the perfect crystals' ballistic one. This method missed its lab check. As a share of what measured polycrystals show for each boundary crossed, which is itself uncertain by up to twofold, the median resistance of clean coincidence boundaries was about 90% in Al, 20% in Cu and 20% in Ni. Against less certain measurements it was about 50% in Au and 80% in Mo. Aluminium's coherent twin resisted 9 times as much as in its one measurement, in each of two programs. Earlier studies by this method missed too, as real boundaries in bulk metals resisted more than the calculated ones."}, {"for": ["Co (fcc)", "Ni (fcc)"], "about": "The resistance leaves out the perfect crystals' ballistic one. In a magnet each spin's resistance is found alone, and the two are combined in parallel. This method missed its lab check. As a share of what measured polycrystals show for each boundary crossed, which is itself uncertain by up to twofold, the median resistance of clean coincidence boundaries was about 90% in Al, 20% in Cu and 20% in Ni. Against less certain measurements it was about 50% in Au and 80% in Mo. Aluminium's coherent twin resisted 9 times as much as in its one measurement, in each of two programs. Earlier studies by this method missed too, as real boundaries in bulk metals resisted more than the calculated ones."}, {"for": ["CoAl (CsCl type)"], "about": "The resistance leaves out the perfect crystals' ballistic one. We found no usable measurement of the resistance of a boundary or fault in such a compound. On elemental metals' clean boundaries this method missed its lab check, as in earlier studies, since real polycrystals resisted up to several times as much."}, {"for": ["IrAl (CsCl type)", "TaC (rock salt)"], "about": "Landauer transmission from plane-wave DFT, in r²SCAN, PBEsol, LAK (the meta-GGA of Lebeda, Aschebrock and Kümmel) and PBEsol+SOC (with spin–orbit coupling), across one flat, ordered boundary that r²SCAN relaxed from potentials' proposals. The resistance leaves out the perfect crystals' ballistic one. We found no usable measurement of the resistance of a boundary or fault in such a compound. On elemental metals' clean boundaries this method missed its lab check, as in earlier studies, since real polycrystals resisted up to several times as much."}, {"for": ["Pd (fcc)", "V (bcc)"], "about": "The resistance leaves out the perfect crystals' ballistic one. This method missed its lab check. As a share of what measured polycrystals show for each boundary crossed, which is itself uncertain by up to twofold, the median resistance of clean coincidence boundaries was about 90% in Al, 20% in Cu and 20% in Ni. Against less certain measurements it was about 50% in Au and 80% in Mo. Aluminium's coherent twin resisted 9 times as much as in its one measurement, in each of two programs. Earlier studies by this method missed too, as real boundaries in bulk metals resisted more than the calculated ones."}], "members": [{"member": "Cu (fcc)", "r²SCAN": 0.126, "PBEsol": 0.126, "LAK": 0.128}, {"member": "Ag (fcc)", "r²SCAN": 0.124, "PBEsol": 0.134, "LAK": 0.118}, {"member": "Al (fcc)", "r²SCAN": 0.24, "PBEsol": 0.222, "LAK": 0.243}, {"member": "Al3Sc (L12)", "r²SCAN": 1.41, "PBEsol": 1.39, "LAK": 1.43}, {"member": "Au (fcc)", "r²SCAN": 0.199, "PBEsol": 0.208, "LAK": 0.188, "PBEsol+SOC": 0.224}, {"member": "Co (fcc)"}, {"member": "CoAl (CsCl type)"}, {"member": "CoSi2 (fluorite)", "note": "Few or none of the search's random starts led straight to this form, so a lower one may well exist. In the transmission's longer slab r²SCAN leaves a force of 0.12 eV/Å on a relaxed atom.", "r²SCAN": 2.74, "PBEsol": 2.54, "LAK": 2.91}, {"member": "HfN (rock salt)", "note": "Few or none of the search's random starts led straight to this form, so a lower one may well exist. In the transmission's longer slab r²SCAN leaves a force of 0.20 eV/Å on a relaxed atom.", "r²SCAN": 2.04, "PBEsol": 1.91, "LAK": 2.09}, {"member": "Ir (fcc)", "r²SCAN": 0.485, "PBEsol": 0.477, "LAK": 0.505, "PBEsol+SOC": 0.527}, {"member": "IrAl (CsCl type)", "note": "In r²SCAN and PBEsol+SOC: the program didn't reach its target for the k-points. In the transmission's longer slab r²SCAN leaves a force of 0.17 eV/Å on a relaxed atom.", "r²SCAN": 9.6, "PBEsol": 8.38, "LAK": 12.2, "PBEsol+SOC": 9.4}, {"member": "Mo (bcc)", "note": "In r²SCAN: the program didn't reach its target for the k-points. In the transmission's longer slab r²SCAN leaves a force of 0.12 eV/Å on a relaxed atom.", "r²SCAN": 0.965, "PBEsol": 0.933, "LAK": 1.01}, {"member": "Nb (bcc)", "note": "In the transmission's longer slab r²SCAN leaves a force of 0.11 eV/Å on a relaxed atom.", "r²SCAN": 0.515, "PBEsol": 0.504, "LAK": 0.53}, {"member": "Ni (fcc)"}, {"member": "NiAl (CsCl type)", "r²SCAN": 0.736, "PBEsol": 0.701, "LAK": 0.781}, {"member": "NiSi2 (fluorite)", "note": "In the transmission's longer slab r²SCAN leaves a force of 0.12 eV/Å on a relaxed atom.", "r²SCAN": 3.07, "PBEsol": 2.54, "LAK": 3.49}, {"member": "Pd (fcc)"}, {"member": "Rh (fcc)", "r²SCAN": 0.334, "PBEsol": 0.34, "LAK": 0.326}, {"member": "RhAl (CsCl type)", "r²SCAN": 3.84, "PBEsol": 3.68, "LAK": 4.1}, {"member": "RuAl (CsCl type)", "r²SCAN": 1.75, "PBEsol": 1.62, "LAK": 1.91}, {"member": "Ta (bcc)", "note": "In the transmission's longer slab r²SCAN leaves a force of 0.10 eV/Å on a relaxed atom.", "r²SCAN": 0.549, "PBEsol": 0.532, "LAK": 0.58, "PBEsol+SOC": 0.542}, {"member": "TaC (rock salt)", "note": "In the transmission's longer slab r²SCAN leaves a force of 0.48 eV/Å on a relaxed atom.", "r²SCAN": 1.9, "PBEsol": 1.86, "LAK": 1.89, "PBEsol+SOC": 1.86}, {"member": "TiC (rock salt)", "r²SCAN": 25.5, "PBEsol": 24.7, "LAK": 24.4}, {"member": "TiN (rock salt)", "note": "In the transmission's longer slab r²SCAN leaves a force of 0.19 eV/Å on a relaxed atom.", "r²SCAN": 1.57, "PBEsol": 1.58, "LAK": 1.57}, {"member": "V (bcc)"}, {"member": "W (bcc)", "note": "In the transmission's longer slab r²SCAN leaves a force of 0.13 eV/Å on a relaxed atom.", "r²SCAN": 1.63, "PBEsol": 1.49, "LAK": 1.96, "PBEsol+SOC": 1.78}, {"member": "ZrN (rock salt)", "note": "Few or none of the search's random starts led straight to this form, so a lower one may well exist. In the transmission's longer slab r²SCAN leaves a force of 0.20 eV/Å on a relaxed atom.", "r²SCAN": 2.08, "PBEsol": 1.95, "LAK": 2.14}]}]}